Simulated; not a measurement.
{"formula": "Fr3CrF6", "space_group": "Fm-3m", "property": "refractive index and optical absorption", "method": {"name": "r²SCAN+U by independent particles, moved to HSE06's gap, without excitons, local fields, phonons or spin–orbit coupling", "program": "dft", "known_error": "We have no test on magnets, and in our tests on 54 other crystals with direct gaps over 1.2 eV, it missed the refractive index measured below the gap by 3% on average."}, "notes": ["In a magnet one shift for all transitions is crude, and those within an ion's own shell, which colour many such crystals, are missing.", "The onsets share the error of HSE06's gap. In our tests on 44 magnetic insulators of 3d metals, HSE06 missed the measured gap, mostly an edge of absorption, by 0.7 eV on average, and was usually too wide.", "The remaining notes are on the crystal's structure and ground state.", "Nearly all the compounds of Fr from which the hull is built are copies of like elements' compounds, so a missing competing phase is likelier than usual.", "In our tests on five chlorides and bromides, the gap in r²SCAN with a U was up to 1.5 eV too narrow. We have tested no fluoride, whose gap may be several eV too narrow.", "r²SCAN+U can choose the wrong magnetic order, or give one to a crystal that really has none."], "caution": "The crystal's structure or ground state is in some doubt; see the notes after the results.", "values": {"refractive_index_at_long_wavelengths": 1.57, "electronic_permittivity": 2.48, "refractive_index_at_589_nm": 1.59, "abbe_number": 72, "onset_of_direct_absorption_at_1_per_μm_eV": 7.33, "onset_above_band_gap_eV": 1.73, "onset_of_direct_absorption_at_10_per_μm_eV": 8.0, "direct_absorption_at_589_nm_per_μm": 0, "efficiency_of_an_ideal_solar_cell_0.5_μm_thick_by_direct_absorption_percent": 0.0}, "structure": {"cell": {"a": 9.582}, "sites": [["Fr", "4a", 0, 0, 0], ["Fr", "8c", 0.25, 0.25, 0.25], ["Cr", "4b", 0.5, 0.5, 0.5], ["F", "24e", 0.2996, 0, 0]], "relaxed_in": "r²SCAN+U (U = 1 eV on Cr)", "starting_structure": "a guess, made by putting other elements into another crystal's structure, with its cell estimated from like compounds, by learned potentials and a fit to DFT's volumes"}, "ground_state": {"method": "r²SCAN+U", "program": "dft", "energy_above_hull_meV_per_atom": 0, "magnetic_order": "ferromagnetic", "kind_of_order_is_decided_in_this_method": false}, "notes_on_the_results": {"notes": ["Every transition is moved up by 1.36 eV, which makes the least direct gap 5.60 eV, as in HSE06. That is also its band gap.", "The transition across r²SCAN+U's least direct gap, at X, is forbidden or nearly so: its Kane energy 2|p|²/m is under 0.01 eV. The first transition at that point whose mean Kane energy is 1 eV or more lies 2.43 eV higher.", "Direct absorption that is under 1 per μm, but can still matter in a thick piece, begins at the least direct gap of 5.60 eV.", "Up to 13 eV, the mean ε₂, smoothed by 0.1 eV, has peaks of 1.6 at 8.3 eV, 3.1 at 9.3 eV and 2.2 at 11.8 eV.", "The remaining notes are on the crystal's structure and ground state.", "The magnetic order is undecided, since the lowest states are too close to rank with confidence.", "The gap depends on the order: in r²SCAN+U and on the same k-points, another state, with opposed spins and no net moment, has a gap that is 0.12 eV wider."]}, "run_times": {"this_property": ["HSE06 single point with band energies (10 atoms, 3×3×3 k-mesh, bands at 4 k-points, spin-polarised): 23 s on 16 vCPUs (Intel Xeon).", "r²SCAN+U single point with independent-particle optics, 2 runs (10 atoms, 6×6×6 k-mesh, spin-polarised): 26 s (1 k-point for the optics, 27 empty bands) and 5.7 min (47 empty bands, k·p interpolation between the k-points) on 4 vCPUs.", "Together these used 31 vCPU-minutes."]}}